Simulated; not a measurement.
{"series": "Permittivity and gap: rock-salt MgO with n times 1 Nb for Mg and 3 Li for Mg, in the lowest arrangement found, stress-free", "what_changes": "the share", "about": "These values are gathered from the members' own records, and the series may have further members that aren't given here. A pair of members is compared in the methods that have both. The methods disagree on it if two put it in opposite orders, each by more than any stated margin, and it's otherwise too close to tell if one is within that margin. Signs are counted likewise. A percentage is null where the mean size is within the margin. Agreement between methods doesn't show that they're right.", "quantities": [{"quantity": "1000 over the mean static permittivity", "methods_and_checks": [{"for": ["n = 0"], "about": "DFT in VASP at 0 K, in small ordered cells, from structures that the learned potential PET-MAD proposed. Each functional has its own relaxations. Of the checks against measurements that bear on such cells, r²SCAN+rVV10 passed 2 and missed none, as the members' records say. Measured films of about Mg₁₃Be₃O₁₆ have a permittivity of 18 (Lee and others), nearly twice MgO's, which this method misses: r²SCAN+rVV10 gives about 9.6, against MgO's 9.5."}, {"for": ["n = 1 in 16 formula units, Mg₁₂NbLi₃O₁₆", "n = 2 in 16 formula units, Mg₈Nb₂Li₆O₁₆"], "about": "DFT in VASP at 0 K, in small ordered cells, from structures that the learned potential PET-MAD proposed. Each functional has its own relaxations. Of the checks against measurements that bear on such cells, r²SCAN+rVV10 passed 2 and missed 1, as the members' records say. It missed the check of changes with doping and alloying. A doped cell is one arrangement in one shape of cell, either of which can decide the sign of a change. Measured films of about Mg₁₃Be₃O₁₆ have a permittivity of 18 (Lee and others), nearly twice MgO's, which this method misses: r²SCAN+rVV10 gives about 9.6, against MgO's 9.5."}], "members": [{"member": "n = 0", "r²SCAN+rVV10": 105.7, "PBEsol": 99.1, "LDA": 106.3}, {"member": "n = 1 in 16 formula units, Mg₁₂NbLi₃O₁₆", "note": "By formal charges, its ions' shifts give a polarisation in µC/cm² of 1.2 in r²SCAN+rVV10, 1.2 in PBEsol and 1.2 in the LDA.", "r²SCAN+rVV10": 76.7, "PBEsol": 71.0, "LDA": 76.5}, {"member": "n = 2 in 16 formula units, Mg₈Nb₂Li₆O₁₆", "note": "As the cell repeats, its added Li and Nb atoms form an endless network of sites under 4 Å apart.", "r²SCAN+rVV10": 68.7, "PBEsol": 63.4, "LDA": 68.7}], "agreement": {"margin": 0.8, "all methods": {"on_each_member's_sign": {"agree": 3, "disagree": 0}, "on_each_pair's_order": {"agree": 3, "disagree": 0}}, "PBEsol against r²SCAN+rVV10": {"on_each_member's_sign": {"agree": 3, "disagree": 0}, "on_each_pair's_order": {"agree": 3, "disagree": 0}, "mean_difference": -5.87, "mean_absolute_difference_as_percent_of_the_mean_size": 7.0, "mean_absolute_difference_in_changes_between_members_as_percent_of_their_mean_size": 3.5}, "LDA against r²SCAN+rVV10": {"on_each_member's_sign": {"agree": 3, "disagree": 0}, "on_each_pair's_order": {"agree": 3, "disagree": 0}, "mean_difference": 0.133, "mean_absolute_difference_as_percent_of_the_mean_size": 0.3, "mean_absolute_difference_in_changes_between_members_as_percent_of_their_mean_size": 2.2}}}, {"quantity": "the permittivity between fields of ±1 MV/cm along the most polarisable axis", "methods_and_checks": [{"for": ["n = 0"], "about": "DFT in VASP at 0 K, in small ordered cells, from structures that the learned potential PET-MAD proposed. Each functional has its own relaxations. For such cells it has no check against measurements."}, {"for": ["n = 1 in 16 formula units, Mg₁₂NbLi₃O₁₆", "n = 2 in 16 formula units, Mg₈Nb₂Li₆O₁₆"], "about": "DFT in VASP at 0 K, in small ordered cells, from structures that the learned potential PET-MAD proposed. Each functional has its own relaxations. For such cells it has no check against measurements. A doped cell is one arrangement in one shape of cell, either of which can decide the sign of a change."}], "members": [{"member": "n = 0", "r²SCAN+rVV10": 9.47, "PBEsol": 10.1, "LDA": 9.4}, {"member": "n = 1 in 16 formula units, Mg₁₂NbLi₃O₁₆", "r²SCAN+rVV10": 13.1, "PBEsol": 14.2, "LDA": 13.2}, {"member": "n = 2 in 16 formula units, Mg₈Nb₂Li₆O₁₆", "note": "As the cell repeats, its added Li and Nb atoms form an endless network of sites under 4 Å apart.", "r²SCAN+rVV10": 15.3, "PBEsol": 16.3, "LDA": 15.0}], "agreement": {"margin": 0.4, "all methods": {"on_each_member's_sign": {"agree": 3, "disagree": 0}, "on_each_pair's_order": {"agree": 3, "disagree": 0}}, "PBEsol against r²SCAN+rVV10": {"on_each_member's_sign": {"agree": 3, "disagree": 0}, "on_each_pair's_order": {"agree": 3, "disagree": 0}, "mean_difference": 0.91, "mean_absolute_difference_as_percent_of_the_mean_size": 7.2, "mean_absolute_difference_in_changes_between_members_as_percent_of_their_mean_size": 8.1}, "LDA against r²SCAN+rVV10": {"on_each_member's_sign": {"agree": 3, "disagree": 0}, "on_each_pair's_order": {"agree": 3, "disagree": 0}, "mean_difference": -0.09, "mean_absolute_difference_as_percent_of_the_mean_size": 1.2, "mean_absolute_difference_in_changes_between_members_as_percent_of_their_mean_size": 6.9}}}, {"quantity": "the gap, in eV", "methods_and_checks": [{"for": ["n = 0"], "about": "DFT in VASP at 0 K, in small ordered cells, from structures that the learned potential PET-MAD proposed. Each functional has its own relaxations, but for the hybrids and any G₀W₀, which are on the r²SCAN+rVV10 structures. Of the checks against measurements that bear on such cells, HSE06 passed 1 and missed none, as the members' records say."}, {"for": ["n = 1 in 16 formula units, Mg₁₂NbLi₃O₁₆", "n = 2 in 16 formula units, Mg₈Nb₂Li₆O₁₆"], "about": "DFT in VASP at 0 K, in small ordered cells, from structures that the learned potential PET-MAD proposed. Each functional has its own relaxations, but for the hybrids and any G₀W₀, which are on the r²SCAN+rVV10 structures. Of the checks against measurements that bear on such cells, HSE06 passed 1 and missed none, as the members' records say. A doped cell is one arrangement in one shape of cell, either of which can decide the sign of a change."}], "members": [{"member": "n = 0", "r²SCAN+rVV10": 5.75, "PBEsol": 4.65, "LDA": 5.04, "HSE06": 6.66, "dielectric-dependent hybrid": 8.11, "G₀W₀": 7.8}, {"member": "n = 1 in 16 formula units, Mg₁₂NbLi₃O₁₆", "r²SCAN+rVV10": 3.49, "PBEsol": 3.12, "LDA": 3.11, "HSE06": 4.67, "dielectric-dependent hybrid": 5.79}, {"member": "n = 2 in 16 formula units, Mg₈Nb₂Li₆O₁₆", "note": "As the cell repeats, its added Li and Nb atoms form an endless network of sites under 4 Å apart.", "r²SCAN+rVV10": 3.55, "PBEsol": 3.19, "LDA": 3.19, "HSE06": 4.73, "dielectric-dependent hybrid": 5.71}], "agreement": {"margin": 0.02, "all methods": {"on_each_member's_sign": {"agree": 3, "disagree": 0}, "on_each_pair's_order": {"agree": 2, "disagree": 1}}, "PBEsol against r²SCAN+rVV10": {"on_each_member's_sign": {"agree": 3, "disagree": 0}, "on_each_pair's_order": {"agree": 3, "disagree": 0}, "mean_difference": -0.61, "mean_absolute_difference_as_percent_of_the_mean_size": 14.3, "mean_absolute_difference_in_changes_between_members_as_percent_of_their_mean_size": 32.7}, "LDA against r²SCAN+rVV10": {"on_each_member's_sign": {"agree": 3, "disagree": 0}, "on_each_pair's_order": {"agree": 3, "disagree": 0}, "mean_difference": -0.483, "mean_absolute_difference_as_percent_of_the_mean_size": 11.3, "mean_absolute_difference_in_changes_between_members_as_percent_of_their_mean_size": 15.5}, "HSE06 against r²SCAN+rVV10": {"on_each_member's_sign": {"agree": 3, "disagree": 0}, "on_each_pair's_order": {"agree": 3, "disagree": 0}, "mean_difference": 1.09, "mean_absolute_difference_as_percent_of_the_mean_size": 25.6, "mean_absolute_difference_in_changes_between_members_as_percent_of_their_mean_size": 11.9}, "dielectric-dependent hybrid against r²SCAN+rVV10": {"on_each_member's_sign": {"agree": 3, "disagree": 0}, "on_each_pair's_order": {"agree": 2, "disagree": 1}, "mean_difference": 2.27, "mean_absolute_difference_as_percent_of_the_mean_size": 53.3, "mean_absolute_difference_in_changes_between_members_as_percent_of_their_mean_size": 8.8}}}]}